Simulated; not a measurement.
{"material": "amorphous Si₈₂Al₁₁B₇ oxynitride with 80% N", "family": "silicate glasses and oxynitrides", "design": {"base": "Si", "second": "Al", "second_percent": 11, "third": "B", "third_percent": 7, "fourth": null, "fourth_percent": 0, "nitrogen": 80}, "nominal_atomic_percent": {"Al": 4.65, "B": 2.96, "N": 46.16, "O": 11.54, "Si": 34.68}, "method": "One cell of this glass, which learned potentials quenched from the melt and DFT then relaxed. One cell's values scatter about the glass's. Springs kept the hot anions from pairing. So fast a quench leaves more disorder than a real glass has, and the composition may really crystallise or unmix. VASP then calculated the cells in r²SCAN+rVV10 at one k-point, without spin. A cell counts as relaxed if no force is over 0.15 eV/Å. A learned potential proposes how the ions follow a strain or a field, and directions in which it slides are pinned. That can leave one cell's modulus a fifth too high. The moduli are Voigt's averages, an upper bound. Neighbours are counted within 1.32 times the cation's usual distance to its three nearest anions, and their means are over the cations. The mean bond length averages each kind of bond's median. The formation energy is from the elements' crystals and molecules, whose runs had their own cutoff and k-meshes, with no correction. The electrons' responses are plain r²SCAN's. The spectrum is of independent electrons on a finer mesh, with the empty bands raised by HSE06's shift. Tauc's line is fitted where α is 30,000 to 200,000 per cm, and no gap is given where it ends well below the cells' lowest transitions. The index is at 633 nm, from ε∞ in a finite field, with that spectrum's dispersion.", "check_against_measurements": {"summary": "Against measurements on dense films and bulk glasses of oxides and oxynitrides, this method's mean error, and its root-mean-square error in a change, were: density 1% low and 5% (45 cases); Young's modulus 18% low and 21% (29 cases); index 1% high and 3% (34 cases); dielectric constant κ 3% low and 37% (76 cases); Tauc gap 13% low and 23% (31 cases, and 1 with no value). Over amorphous materials of all sorts, they were 1% high and 2% for 50 bond lengths, and 1% high and 13% for 53 coordination numbers. No formation energy or thermal conductivity was compared.", "properties": {"density": {"bar": "met", "least_change_taken_as_resolved": "12%"}, "Young's modulus": {"bar": "missed, with an error in a change of 21% (23% among films), against a bar of 11% and 64% for predicting no change", "least_change_taken_as_resolved": "26%"}, "refractive index": {"bar": "missed, with an error in a change of 4.1% among films, against a bar of 3.5% and 19% for predicting no change", "least_change_taken_as_resolved": "7%"}, "dielectric constant κ": {"bar": "missed, with an error in a change of 37% (45% among films), against a bar of 15% and 90% for predicting no change", "least_change_taken_as_resolved": "45%"}, "Tauc gap": {"bar": "missed, with an error in a change of 23%, against a bar of 9% and 39% for predicting no change", "least_change_taken_as_resolved": "26%"}, "mean bond length": {"bar": "missed, with an error in a change of 2.7% among films, against a bar of 2% and 22% for predicting no change", "least_change_taken_as_resolved": "4%"}, "mean coordination number": {"bar": "missed, with an error in a change of 13% (15% among films), against a bar of 10% and 69% for predicting no change", "least_change_taken_as_resolved": "17%"}}}, "caution": "Some of these results are doubtful; see the notes after them.", "atoms_in_the_cell": {"Al": 5, "B": 3, "N": 48, "O": 12, "Si": 36}, "density_g_per_cm3": 2.944, "youngs_modulus_gpa": 223.391, "mean_coordination": 3.909, "mean_bond_length_angstrom": 1.723, "formation_energy_ev_per_atom": -1.409, "static_dielectric_constant": 7.993, "refractive_index": 1.94, "tauc_gap_ev": 4.797, "bulk_modulus_gpa": 152.539, "shear_modulus_gpa": 88.935, "electronic_dielectric_constant": 3.67, "hse06_gap_between_levels_at_gamma_ev": 4.454, "failures": [], "structure_from_the_learned_potential": {"cubic_cell_side_angstrom": 10.496, "positions_angstrom": {"Al": [[7.898, 4.445, 3.347], [2.579, 3.704, 10.069], [1.491, 0.186, 9.308], [4.066, 3.747, 5.598], [6.491, 2.836, 0.383]], "B": [[1.987, 10.218, 6.712], [7.856, 6.907, 2.52], [6.942, 0.403, 5.578]], "N": [[2.089, 7.096, 6.843], [9.677, 0.39, 4.168], [0.884, 8.489, 0.679], [1.166, 1.608, 8.069], [5.356, 3.108, 6.668], [6.119, 6.422, 8.267], [1.466, 2.343, 3.964], [3.34, 8.043, 1.666], [8.643, 2.81, 3.113], [3.129, 0.665, 6.636], [4.632, 8.703, 7.136], [1.143, 9.969, 5.5], [5.527, 0.436, 5.367], [2.997, 2.763, 1.337], [10.085, 6.126, 6.353], [6.441, 7.247, 5.447], [8.574, 5.183, 9.329], [5.671, 3.777, 1.757], [5.403, 0.813, 8.123], [7.6, 0.164, 9.591], [5.475, 9.045, 3.474], [8.757, 8.133, 10.096], [9.122, 2.452, 8.49], [5.372, 1.306, 0.257], [2.506, 3.409, 6.358], [1.73, 9.887, 3.004], [5.087, 6.333, 3.153], [3.575, 7.432, 9.344], [6.302, 3.574, 9.186], [6.523, 4.421, 4.567], [4.371, 1.203, 2.708], [7.798, 4.37, 6.884], [7.769, 9.782, 5.369], [1.928, 9.431, 7.98], [5.937, 8.864, 9.823], [0.621, 3.923, 9.934], [2.434, 5.396, 0.55], [5.1, 6.299, 0.459], [10.296, 3.284, 6.094], [1.525, 5.252, 4.651], [3.034, 7.768, 4.393], [0.383, 1.477, 1.91], [7.527, 5.683, 2.011], [8.072, 7.975, 3.208], [10.198, 0.166, 9.915], [8.636, 2.625, 0.378], [2.711, 0.072, 0.352], [3.539, 2.791, 8.79]], "O": [[6.972, 0.768, 3.16], [0.434, 3.988, 1.995], [4.209, 5.613, 5.608], [10.095, 6.116, 0.76], [3.924, 3.647, 3.885], [9.518, 0.632, 6.812], [7.419, 8.59, 7.663], [0.374, 7.672, 4.161], [9.933, 8.589, 6.721], [7.561, 1.841, 5.435], [0.166, 6.934, 8.793], [9.26, 5.144, 4.37]], "Si": [[4.244, 7.861, 3.117], [5.284, 7.276, 9.573], [5.658, 5.905, 4.702], [9.451, 6.58, 9.819], [9.623, 2.594, 1.79], [1.315, 3.546, 5.211], [9.467, 3.688, 9.586], [8.895, 1.207, 9.651], [5.862, 0.136, 9.627], [0.065, 6.183, 4.696], [6.981, 8.535, 4.355], [3.071, 8.164, 7.888], [0.373, 7.347, 7.237], [8.304, 1.359, 3.905], [10.223, 1.997, 7.291], [0.808, 5.071, 0.689], [4.667, 10.471, 6.798], [9.299, 4.675, 6.175], [1.639, 8.796, 4.308], [7.555, 8.983, 9.239], [6.141, 7.732, 7.071], [3.383, 6.792, 0.452], [10.067, 9.144, 0.071], [7.09, 4.925, 8.429], [0.742, 0.736, 3.548], [4.392, 2.958, 2.551], [1.542, 2.689, 2.302], [5.792, 5.513, 1.775], [5.45, 0.25, 3.617], [9.723, 9.933, 5.738], [3.845, 1.11, 1.022], [5.18, 2.587, 8.304], [2.137, 9.292, 1.401], [6.793, 3.389, 5.905], [2.7, 6.394, 5.394], [2.621, 2.139, 7.453]]}}, "structure_relaxed_by_dft": {"cubic_cell_side_angstrom": 10.484, "positions_angstrom": {"Al": [[7.894, 4.443, 3.344], [2.569, 3.701, 10.06], [1.498, 0.189, 9.293], [4.065, 3.75, 5.596], [6.491, 2.834, 0.388]], "B": [[1.968, 10.227, 6.704], [7.861, 6.907, 2.503], [6.931, 0.392, 5.585]], "N": [[2.092, 7.079, 6.834], [9.657, 0.378, 4.164], [0.893, 8.461, 0.667], [1.16, 1.597, 8.041], [5.348, 3.11, 6.67], [6.107, 6.414, 8.256], [1.471, 2.333, 3.97], [3.345, 8.041, 1.66], [8.642, 2.808, 3.123], [3.122, 0.673, 6.627], [4.622, 8.699, 7.13], [1.139, 9.981, 5.476], [5.524, 0.44, 5.353], [2.991, 2.758, 1.328], [10.074, 6.123, 6.342], [6.432, 7.232, 5.444], [8.557, 5.181, 9.329], [5.661, 3.773, 1.763], [5.411, 0.812, 8.111], [7.598, 0.16, 9.592], [5.478, 9.035, 3.459], [8.746, 8.122, 10.099], [9.109, 2.449, 8.481], [5.366, 1.311, 0.253], [2.503, 3.434, 6.365], [1.733, 9.87, 2.991], [5.081, 6.324, 3.148], [3.56, 7.417, 9.331], [6.301, 3.567, 9.181], [6.514, 4.408, 4.565], [4.354, 1.198, 2.699], [7.787, 4.369, 6.886], [7.754, 9.762, 5.368], [1.919, 9.421, 7.962], [5.928, 8.856, 9.802], [0.615, 3.927, 9.924], [2.432, 5.385, 0.568], [5.088, 6.287, 0.452], [10.281, 3.282, 6.08], [1.525, 5.25, 4.638], [3.035, 7.758, 4.388], [0.382, 1.466, 1.913], [7.521, 5.676, 2.003], [8.079, 7.975, 3.195], [10.193, 0.161, 9.899], [8.619, 2.62, 0.386], [2.709, 0.07, 0.335], [3.533, 2.782, 8.79]], "O": [[6.959, 0.782, 3.134], [0.432, 3.979, 1.998], [4.208, 5.608, 5.604], [10.081, 6.109, 0.773], [3.916, 3.642, 3.885], [9.49, 0.626, 6.813], [7.424, 8.569, 7.658], [0.372, 7.666, 4.15], [9.932, 8.581, 6.706], [7.553, 1.847, 5.431], [0.165, 6.926, 8.787], [9.249, 5.148, 4.356]], "Si": [[4.246, 7.855, 3.113], [5.272, 7.267, 9.561], [5.655, 5.893, 4.695], [9.439, 6.571, 9.814], [9.615, 2.581, 1.8], [1.318, 3.545, 5.205], [9.448, 3.685, 9.579], [8.891, 1.205, 9.641], [5.861, 0.139, 9.618], [0.065, 6.176, 4.688], [6.978, 8.512, 4.345], [3.064, 8.153, 7.875], [0.38, 7.339, 7.23], [8.287, 1.356, 3.901], [10.198, 1.996, 7.273], [0.806, 5.066, 0.699], [4.662, 10.467, 6.785], [9.288, 4.673, 6.18], [1.639, 8.784, 4.296], [7.551, 8.97, 9.232], [6.134, 7.727, 7.064], [3.371, 6.784, 0.455], [10.066, 9.127, 0.063], [7.074, 4.92, 8.421], [0.747, 0.719, 3.574], [4.379, 2.956, 2.549], [1.543, 2.67, 2.304], [5.784, 5.511, 1.772], [5.444, 0.252, 3.604], [9.691, 9.918, 5.728], [3.838, 1.113, 1.009], [5.177, 2.584, 8.303], [2.138, 9.283, 1.395], [6.785, 3.382, 5.904], [2.699, 6.385, 5.381], [2.616, 2.15, 7.444]]}}, "notes_on_the_results": {"known_limit": "Over the 6 cells of amorphous Si₈₂Al₁₁B₇ oxynitride with 80% N, 4 of the 18 B atoms have only two neighbours. The learned potential's fast quench often leaves such atoms, so boron's coordination here, and the properties that depend on it, needn't be a real glass's."}, "run_times": ["melt and quench on the learned potential PET-MAD-S 1.6 (with VASP's single points, to correct its pressure), 6 runs (97 to 104 atoms): 7,798 to 9,230 s each on 4 vCPUs (AMD EPYC).", "r²SCAN+rVV10 relaxation in VASP, 6 runs (97 to 104 atoms): 205 to 11,922 s each on 16 vCPUs (AMD EPYC, Intel Xeon).", "r²SCAN response to a field in VASP, 4 runs (97 to 104 atoms): 356 to 1,085 s each on 16 vCPUs (AMD EPYC, Intel Xeon).", "r²SCAN+rVV10 force constants in VASP, 4 runs (97 to 104 atoms): 474 to 814 s each on 16 vCPUs (AMD EPYC, Intel Xeon).", "r²SCAN+rVV10 elastic constants in VASP, 6 runs (97 to 104 atoms): 443 to 4,934 s each on 16 vCPUs (AMD EPYC, Intel Xeon).", "HSE06 levels in VASP, 4 runs (97 to 104 atoms): 60 to 140 s each on 16 vCPUs (AMD EPYC, Intel Xeon).", "r²SCAN optical spectrum in VASP, 4 runs (97 to 104 atoms): 349 to 662 s each on 16 vCPUs (AMD EPYC, Intel Xeon)."]}